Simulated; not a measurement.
{"step": "Ni(Cp)* → Ni(cyclo[CCHCHCHCH])* + H*", "abbreviations": {"Cp": "cyclopentadienyl, C5H5"}, "face": "NiSi₂(111)", "about": "Part of a network of reactions for the thermal atomic layer deposition of NiSi2 on itself. The slab was cut from the crystal at rev-vdW-DF2's lattice (a = 5.437 Å), and is 10.9 Å thick, with its lowest 50% of atoms held and Si outermost. In rev-vdW-DF2 it had the lowest surface energy of 18 endings of 9 low-index faces that aren't polar, each in its smallest cell, at chemical potentials midway between those of the film's equilibria with its two neighbouring solids. In rev-vdW-DF2's tests of this slab with Cl, CO and an adatom, a finer k-mesh than the energies' moved an energy of adsorption by up to 0.02 eV (2.5%), a wider cell (where the site was the same) by 0.009 eV (1.1%), and more held layers by 0.01 eV (1.2%), where the percentages are of those energies' mean size.", "method": "Plane-wave PAW DFT in our DFT code. rev-vdW-DF2 made the structures and vibrations, from starts that learned potentials proposed, and r²SCAN+rVV10, optB88-vdW and RPBE are single points on those structures. optB88-vdW is close kin to rev-vdW-DF2, so their agreement shows little, and RPBE has no dispersion, so it binds large fragments too weakly. A star marks what is adsorbed. Each fragment is alone in its cell on a clean face, where a film that grows is crowded and rough. Energies are electronic, with no zero-point energy unless they say so. The slab is Ni36Si72, with its lowest 54 atoms held, in a cell of 1.15 nm² by 27.5 Å, with a dipole correction. Its k-mesh is 2×2 shifted for structures and 3×3 shifted for energies, which are extrapolated from a Gaussian smearing of 0.2 eV. Each energy had a search for lower electronic states. rev-vdW-DF2's also tested for a magnet, and the other methods have spin only where it found one. Wavenumbers are with the slab held still, so by the reduced mass the stretch of a bond to one of its atoms is too low, by up to about half where that atom is much the lighter. Reactants and products are each at their lowest found, and apart, from runs that aren't among those timed here. Atoms count as bonded within 1.22 times the sum of their covalent radii plus 0.1 Å, and hollows of different stacking aren't told apart.", "search": "The learned potential PET-MAD began 18 scans and 40 guesses with the bonds half made, and refined the lowest, which it also tried at 24 other places. Another learned potential climbed from 32 copies of the lowest tops. DFT tried 3 of the lowest paths, and a lower one may exist. Moves between sites and conformers are taken to be faster than the step. One calculator jumped between all these structures, which is the likely cause of any warning on its trajectory's energy.", "known_errors": ["Against 15 barriers of small molecules on Ru, Rh, Ir and NiAl, derived from measurements (three are those of functionals that match molecular beams, one of them RPBE), the mean absolute error was 0.41 eV (46% of the mean size) in rev-vdW-DF2, 0.50 (55%) in r²SCAN+rVV10, 0.35 (39%) in optB88-vdW and 0.16 (18%) in RPBE. On average rev-vdW-DF2 put the 7 from the gas 0.56 eV (77%) too low, the 5 splittings on the surface 0.29 eV (31%) too low and the 3 recombinations 0.28 eV (22%) too high. In rev-vdW-DF2, 29 differences between them of over 0.2 eV (0.87 on average) were 58% off, and 86% had the right sign. So rev-vdW-DF2 missed our pass mark (0.2 eV and 25%, with differences under 50% off and 85% right in sign). RPBE met it. Trends between faces are barely tested. No measured case had a halogen, a precursor or a large ligand, or was on Mo or a silicide.", "In all 26 whole reactions that were checked against tabulated enthalpies (of metal halides, carbonyls and RuO₄), all four methods put the way from the gaseous precursor to the film too far uphill, by a mean 1.6 to 1.9 eV a molecule (47% to 57% of the mean size). Their spread doesn't show this error, and how it's shared among the steps is unknown.", "A random 162 steps were searched again on PET-MAD alone, about three times as hard and from another seed. In rev-vdW-DF2 its top was over 0.1 eV lower (about 14% of a typical barrier) in 24, and that much higher in 11. Only 10 of the lower ones were converged saddles that lead to the products, and those were at most 0.5 eV lower.", "As a test of the program alone, VASP made r²SCAN+rVV10 single points on the same structures for 1099 steps of smaller fragments without spin. Its barriers differed from our DFT code's by a mean 0.004 eV (0.6% of their mean size), and by at most 0.03."], "outcome": "The top is a saddle that was converged on DFT's forces, with a negative curvature along its mode. DFT relaxations from its two sides gave the structures before and after it. Those could stop at 0.05 eV/Å, so either may be a shelf and no true minimum.", "top_above_the_reactants_eV": {"rev-vdW-DF2": 1.84, "r²SCAN+rVV10": 1.97, "optB88-vdW": 1.83, "RPBE": 1.77, "range": "0.20 eV, 11% of their mean size (0.14 eV without RPBE)"}, "reaction_energy_eV": {"rev-vdW-DF2": 0.12, "r²SCAN+rVV10": -0.03, "optB88-vdW": 0.07, "RPBE": 0.1, "range": "0.15 eV, of values near zero (0.15 eV without RPBE)", "signs": "too near zero to tell"}, "rates": {"about": "By transition-state theory, at kT/h over the highest in free energy of the top and the two sides, with no tunnelling, diffusion or count of equivalent paths. Where two fragments meet, a constant is per site, and is to be multiplied by both coverages. The adsorbate's atoms vibrate harmonically on a rigid slab, with imaginary modes and those under 50 cm⁻¹ raised to that, which understates the entropy of what is loosely bound.", "°C": [200, 300, 400], "forward": {"rev-vdW-DF2_zero_point_change_to_the_top_eV": -0.2, "rev-vdW-DF2_prefactor_over_the_top_at_300_°C_per_s": "1.2e+13", "log10_rate_constant_per_s": {"rev-vdW-DF2": [-4.5, -1.4, 0.8], "r²SCAN+rVV10": [-5.9, -2.5, -0.1], "optB88-vdW": [-4.4, -1.3, 0.9], "RPBE": [-3.7, -0.7, 1.4], "range": [2.2, 1.8, 1.5], "range_without_RPBE": [1.5, 1.2, 1.0]}}, "backward": {"rev-vdW-DF2_zero_point_change_to_the_top_eV": -0.11, "rev-vdW-DF2_prefactor_over_the_top_at_300_°C_per_s": "2.9e+13", "log10_rate_constant_per_s": {"rev-vdW-DF2": [-3.8, -0.7, 1.4], "r²SCAN+rVV10": [-6.8, -3.2, -0.6], "optB88-vdW": [-4.2, -1.0, 1.2], "RPBE": [-3.2, -0.2, 1.9], "range": [3.6, 3.0, 2.5], "range_without_RPBE": [3.0, 2.5, 2.0]}}}, "in_rev-vdW-DF2": {"apart": {"Ni(Cp)*": "Ni to 3 Ni and 4 Si; C to 1 Si", "Ni(cyclo[CCHCHCHCH])*": "Ni to 1 Ni and 2 Si; C to 1 Si", "H*": "H to 1 Si"}, "along_the_path": {"before": {"eV_against_the_top_on_the_structures_mesh": -1.86, "parting_C2–H3_Å": 1.1, "bonded": "Ni to 3 Ni and 4 Si; C to 1 Si"}, "top": {"eV_against_the_top_on_the_structures_mesh": 0.0, "parting_C2–H3_Å": 1.73, "bonded": "Ni to 3 Ni and 4 Si; C to 1 Si; H to 1 Si"}, "after": {"eV_against_the_top_on_the_structures_mesh": -1.0, "parting_C2–H3_Å": 4.08, "bonded": "Ni to 3 Ni and 4 Si; C to 1 Si; H to 1 Si"}}, "at_the_top": {"bonds_to_the_slab_Å": {"Ni1–Si(s)": [2.27, 2.29, 2.29, 2.42], "Ni1–Ni(s)": [2.59, 2.65, 2.7], "C2–Si(s)": [1.89], "H3–Si(s)": [1.73]}, "own_bonds_Å": {"Ni1–C4": 2.11, "C2–C4": 1.5, "C4–C6": 1.42, "C6–C8": 1.4, "C2–C10": 1.43, "C8–C10": 1.41}, "bader_charge_e": -1.12, "bader_charges_e": {"Ni1": -0.11, "C2": -0.71, "C4": -0.16, "C6": -0.03, "C8": -0.03, "C10": -0.05}, "work_function_eV": {"clean": 4.74, "with_it": 4.53}, "d_band_centre_of_the_bonded_atoms_when_clean_eV": -2.67, "largest_move_of_a_slab_atom_Å": 0.24, "wavenumbers_cm-1": "1088i 67 73 148 163 176 198 217 231 375 567 629 707 758 793 809 817 847 903 957 1011 1040 1056 1093 1157 1256 1312 1403 1423 3045 3095 3108 3124", "structure_Å": "Ni1 0.00 0.00 0.67; C2 -1.62 1.86 1.85; H3 -0.87 3.35 1.38; C4 -0.40 1.17 2.39; H5 0.59 1.65 2.35; C6 -0.79 0.48 3.56; H7 -0.11 -0.04 4.24; C8 -2.16 0.69 3.78; H9 -2.75 0.27 4.60; C10 -2.66 1.52 2.76; H11 -3.72 1.76 2.60; Si(s) -0.10 -0.03 -1.60; Ni(s) -2.03 -1.06 -0.68; Ni(s) 1.84 -1.14 -0.76; Ni(s) -0.02 2.16 -0.94; Si(s) 1.88 1.10 -0.04; Si(s) -0.10 -2.22 0.13; Si(s) -1.98 1.28 0.09; Si(s) -0.18 4.31 0.12"}}, "run_times": ["a search for a fragment's poses with the learned potential PET-MAD (119 atoms): 1,208 s on 16 vCPUs (AMD EPYC).", "a search for a step's saddles with the learned potential PET-MAD (119 atoms): 1,102 s on 16 vCPUs (AMD EPYC).", "rev-vdW-DF2 search for a saddle and its ends in our DFT code, with the learned potential PET-MAD choosing the steps (119 atoms): 1,483 s on 16 vCPUs (AMD EPYC).", "rev-vdW-DF2 relaxation of a slab in our DFT code (108 atoms): 33 s on 16 vCPUs (AMD EPYC).", "rev-vdW-DF2 single point on a slab in our DFT code, with a search for lower electronic states, 3 runs (108 to 119 atoms): 26 to 624 s each on 16 vCPUs (AMD EPYC, Intel Xeon).", "r²SCAN+rVV10 single point on a slab in our DFT code, with a search for lower electronic states, 2 runs (108 to 119 atoms): 128 to 388 s each on 16 vCPUs (AMD EPYC).", "optB88-vdW single point on a slab in our DFT code, with a search for lower electronic states, 2 runs (108 to 119 atoms): 47 to 124 s each on 16 vCPUs (AMD EPYC, Intel Xeon).", "RPBE single point on a slab in our DFT code, with a search for lower electronic states, 2 runs (108 to 119 atoms): 45 to 60 s each on 16 vCPUs (AMD EPYC).", "searches for saddles and their ends with a learned potential, and not DFT (119 atoms): 17 s on one shared H100.", "rev-vdW-DF2 force constants of an adsorbate by finite differences in our DFT code, 2 runs (119 atoms): 519 to 991 s each on 16 vCPUs (AMD EPYC)."]}